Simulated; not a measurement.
{"formula": "La2Si2O7", "space_group": "P1", "property": "point defect", "of": {"defect": "interstitial Si"}, "method": {"name": "HSE06 supercell at one k-point, with the atoms held where r²SCAN left them after a search in PBEsol, and corrected for its size", "program": "VASP 6.6.1, with our DFT code for the band gap and the permittivities, and pydefect 0.10.1 for the correction"}, "notes": ["Charges from +4 to 0 were calculated, in a supercell of 66 atoms whose images lie 9.6 Å apart. There, at one mean-value k-point, away from Γ, VASP relaxed 19 defect structures with PBEsol, and then, with r²SCAN, the best at each charge that the defect held. A relaxation stops, often at its first step in the second functional, once it is predicted to gain under 4 meV more in the first or 8 meV in the second, and that gain is counted. One that runs out of steps may have up to 50 meV left. The size correction (after Kumagai and Oba) uses a static permittivity of 11.5 to 14.9 by axis.", "Each charge's spin was chosen at a k-point that splits degenerate levels, and in PBEsol unless another came close there, so a higher one may be the true one. Only its likeliest places were calculated, so a lower one may have been missed. Only the nearest neighbours are listed, so longer bonds may be left out.", "The remaining notes are on the crystal's structure and ground state.", "The gap in r²SCAN is typically 20 to 30% too narrow, by our tests."], "caution": "Some of these results are doubtful; see the notes after them.", "structure": {"cell": {"a": 6.768, "b": 6.952, "c": 6.988, "alpha": 63.68, "beta": 88.03, "gamma": 88.82}, "sites": [["La", "1a", 0, 0, 0], ["La", "1a", 0.0624, 0.5271, 0.481], ["La", "1a", 0.3081, 0.003, 0.4921], ["La", "1a", 0.5745, 0.4412, 0.8538], ["Si", "1a", 0.1111, 0.4818, 0.9661], ["Si", "1a", 0.4614, 0.8725, 0.0539], ["Si", "1a", 0.5766, 0.4371, 0.3561], ["Si", "1a", 0.8082, 0.0183, 0.497], ["O", "1a", 0.0267, 0.6077, 0.0987], ["O", "1a", 0.2397, 0.6227, 0.7421], ["O", "1a", 0.2565, 0.2794, 0.0967], ["O", "1a", 0.3138, 0.9631, 0.857], ["O", "1a", 0.3205, 0.8202, 0.2652], ["O", "1a", 0.3667, 0.3552, 0.4779], ["O", "1a", 0.5556, 0.6257, 0.107], ["O", "1a", 0.6385, 0.0407, 0.01], ["O", "1a", 0.6437, 0.8488, 0.6441], ["O", "1a", 0.6755, 0.2317, 0.3233], ["O", "1a", 0.7085, 0.5079, 0.4982], ["O", "1a", 0.9316, 0.3906, 0.874], ["O", "1a", 0.9541, 0.9165, 0.3747], ["O", "1a", 0.9636, 0.1155, 0.6073]], "relaxed_in": "r²SCAN", "starting_structure": "a guess, made by putting other elements into another crystal's structure, and relaxing or resizing it with learned potentials"}, "values": {"host_band_gap_eV": 6.16, "stable_charges": [4, 2, 1, 0], "further_charges_may_be_stable": true, "transition_levels": [{"charges": "+4/+2", "above_valence_band_eV": 3.45, "below_conduction_band_eV": 2.71}, {"charges": "+2/+1", "above_valence_band_eV": 4.67, "below_conduction_band_eV": 1.49}, {"charges": "+1/0", "above_valence_band_eV": 4.72, "below_conduction_band_eV": 1.44}]}, "ground_state": {"method": "r²SCAN", "program": "our DFT code", "energy_above_hull_meV_per_atom": 18, "magnetic_order": "none"}, "notes_on_the_results": {"notes": ["VASP then ran HSE06 on five of the defect's structures and on the perfect cell, with the atoms held. Those are the states that were stable in r²SCAN or might become so, and the hybrid hasn't tested any other charge. The valence-band top is the perfect cell's highest level, moved by r²SCAN's step from its k-point to the true top, and the gap of 6.2 eV is HSE06's by our DFT code.", "As the Fermi level rises through the gap, the defect's charge goes from +4 to +2, then +1, then 0. (+4/+2) lies 3.45 eV above the valence-band top and 2.71 eV below the conduction-band bottom. It takes more than one electron at once (negative U), and there the charge +3 lies 0.66 eV higher. (+2/+1) lies 4.67 eV above the valence-band top and 1.49 eV below the conduction-band bottom. (+1/0) lies 4.72 eV above the valence-band top and 1.44 eV below the conduction-band bottom. No negative state was found to be stable in the gap.", "Counting from the valence-band top, the study from r²SCAN's energies, in the same gap, has (+4/+2) at 3.46 eV; (+2/+1) at 4.55 eV; (+1/0) at 4.67 eV.", "At a charge of +2, it has 3 O at 1.75 Å. At a charge of +1, with one unpaired electron and 68% of the atoms' spin on one Si and one La, it has 2 O at 1.69 to 1.75 Å, and one O atom has moved 1.2 Å off its site. At a charge of 0, it has 2 O at 1.74 to 1.81 Å, and one O atom has moved 1.3 Å away from it. At a charge of +4, it has 4 O at 1.57 to 1.72 Å, and one Si atom has moved 1.2 Å away from it.", "At a charge of +4 at least one starting structure didn't settle, or rearranged the whole cell, and is left out. Much of the conduction-band bottom lies on La, whose 4f levels r²SCAN misplaces, so the defect's levels are less sure than usual. No run was made at a negative charge, since the search stops where PBEsol shows no level of the defect's own for more electrons, so such a state isn't ruled out.", "The charge +1 is stable by only 0.02 eV, which is within this method's error, so it may not be stable at all. HSE06 often makes so wide a gap too narrow, by a few tenths of an eV or, in the widest, by over 2 eV, so levels may lie further from one edge or both than is given, and one just inside the true gap may be missed.", "The remaining notes are on the crystal's structure and ground state.", "The crystal lies 18 meV per atom above another structure of this formula, in space group P4_1."], "on_the_method": {"known_error": "This sort of defect wasn't checked systematically, but donors' levels deeper than 0.1 eV were 0.3 eV from measured ones on average, and anion vacancies' 0.5 eV."}}, "run_times": {"this_property": ["Our DFT code, r²SCAN single point (22 atoms, 36 k-points): 34 s on 4 vCPUs (Intel Xeon).", "Our DFT code, HSE06 single point with band energies (22 atoms, 3×3×3 k-mesh, bands at 2 k-points): 97 s on 16 vCPUs (AMD EPYC).", "Our DFT code, r²SCAN single point with band energies (22 atoms, 72 k-points, bands at 4 k-points): 18 s on 16 vCPUs (Intel Xeon).", "Our DFT code, r²SCAN DFPT Γ-point phonons, permittivity and Born charges with their ground state (22 atoms, 36 k-points, further k-points of its own for the field's response): 75 s on 16 vCPUs (AMD EPYC).", "pydefect, finite-size charge corrections, 23 runs: 1 to 3 s each on 4 vCPUs, summing to 50 s.", "Its runs, timed or not, include those on the perfect crystal, and the semilocal search for the defect's structures."]}}